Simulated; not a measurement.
{"formula": "Sc5Ti5Sn6", "space_group": "Amm2", "property": "relaxed structure and formation energy", "method": {"name": "r²SCAN", "program": "dft", "known_error": "On alloys and other crystals with few anions or none in our tests, it missed measured formation enthalpies by 0.05 eV per atom and volumes by 1.5% on average. Its competing phases and elements may have used any of our builds. Put on one zero, their energies agreed within 0.13 meV per atom in nine of ten, but about one magnetic run in fifty ended in another state."}, "notes": ["A learned potential took the relaxation's first steps, and DFT finished it. No distortion of lower symmetry was looked for, except any that an order of spins or orbitals brings, so the crystal may be unstable against one.", "The values with spin–orbit coupling rest on a further run, with no atom moved and the spins started along c. All the others leave it out.", "The hull is built from a list of measured and predicted phases of these elements, in the same method. Most of those were relaxed by a learned potential and then loosely by DFT, which in a few left the potential's cell as it was.", "In our tests the cohesive energies of 22 transition metals missed by 0.4 eV per atom on average, and a compound carries its elements' errors in proportion.", "The states at the Fermi level are averaged over about 0.1 eV.", "A label such as Sc1 counts that element's sites, in the structure's order.", "The formation energy is relative to hcp Sc (ferromagnetic in r²SCAN, unlike the real metal; the moments lower that metal by about 40 meV per Sc atom), ω-Ti (lower in r²SCAN than its usual form) and grey Sn.", "Our list of phases has no other structure of this formula, so none was compared.", "r²SCAN puts grey tin, the reference for Sn, about 0.1 eV per atom too far below white tin, the metal (against the real difference in Mehl et al., arXiv:2010.07168). So a metal's formation energy can be about 0.1 eV too high for each Sn atom, as our fit to measured intermetallics also finds, with a wide scatter. That changes its energy above the hull only where elemental Sn is a competing phase.", "r²SCAN can give a metal moments that are too large, or that the real one lacks, and can choose the wrong order."], "structure": {"cell": {"a": 5.703, "b": 14.241, "c": 8.309}, "sites": [["Sc", "2a", 0, 0, 0], ["Sc", "4d", 0, 0.1188, 0.3645], ["Sc", "4e", 0.5, 0.1198, 0.1268], ["Ti", "2b", 0.5, 0, 0.4928], ["Ti", "8f", 0.2512, 0.1672, 0.7455], ["Sn", "2a", 0, 0, 0.6412], ["Sn", "2b", 0.5, 0, 0.8457], ["Sn", "4d", 0, 0.1992, 0.0463], ["Sn", "4e", 0.5, 0.1952, 0.4455]], "relaxed_in": "r²SCAN", "before_relaxation": {"source": "a guess, made by putting other elements into another crystal's structure, and relaxing or resizing it with learned potentials", "space_group": "Amm2", "cell": {"a": 5.685, "b": 14.252, "c": 8.309}, "sites": [["Sc", "2a", 0, 0, 0], ["Sc", "4d", 0, 0.1183, 0.3624], ["Sc", "4e", 0.5, 0.1192, 0.1257], ["Ti", "2b", 0.5, 0, 0.4944], ["Ti", "8f", 0.251, 0.1665, 0.7423], ["Sn", "2a", 0, 0, 0.6405], ["Sn", "2b", 0.5, 0, 0.8424], ["Sn", "4d", 0, 0.2001, 0.0431], ["Sn", "4e", 0.5, 0.1965, 0.4437]]}}, "values": {"formation_energy_eV_per_atom": -0.596, "energy_above_hull_meV_per_atom": 6, "cohesive_energy_eV_per_atom": 4.54, "band_gap_eV": 0.0, "states_at_fermi_level_per_eV_per_atom": 0.5, "unenhanced_sommerfeld_coefficient_mJ_per_K2_per_mol_of_atoms": 1.17, "density_g_per_cm3": 5.79, "volume_Å3_per_atom": 21.09, "magnetic_order": "ferromagnetic", "kind_of_order_is_decided_in_this_method": true, "net_moment_μB_per_formula_unit": 5.09, "formation_energy_with_spin_orbit_eV_per_atom": -0.597, "band_gap_with_spin_orbit_eV": 0.0, "states_at_fermi_level_with_spin_orbit_per_eV_per_atom": 0.5, "dimensions_of_bonding": 3, "is_polar": true, "nearest_neighbours_Å": {"Ti–Sn": 2.81, "Ti–Ti": 2.84, "Sc–Sn": 2.85}, "neighbours": {"Sc1": "5 Sn (2 at 2.86, 1 at 2.98 and 2 at 3.13 Å), 6 Sc (2 at 3.47 and 4 at 3.49 Å) and 4 Ti at 3.49 Å", "Sc2": "5 Sn at 2.85 to 3.13 Å, 4 Sc (1 at 3.38 and 3 at 3.47 Å) and 6 Ti (2 at 3.48, 2 at 3.51 and 2 at 3.54 Å)", "Sc3": "5 Sn at 2.86 to 3.14 Å, 5 Sc (1 at 3.41, 2 at 3.47 and 2 at 3.49 Å) and 5 Ti (3 at 3.49 and 2 at 3.54 Å)", "Ti1": "5 Sn (2 at 2.81, 1 at 2.93 and 2 at 3.11 Å), 4 Ti at 3.48 Å and 6 Sc (4 at 3.48 and 2 at 3.49 Å)", "Ti2": "3 Ti (1 at 2.84, 1 at 2.87 and 1 at 3.48 Å), 6 Sn at 2.89 to 2.94 Å and 5 Sc (2 at 3.49, 1 at 3.51 and 2 at 3.54 Å)", "Sn1": "3 Sc (2 at 2.85 and 1 at 2.98 Å), 6 Ti (4 at 2.91 and 2 at 3.11 Å) and 2 Sn at 3.32 Å", "Sn2": "4 Sc (2 at 2.89 and 2 at 3.13 Å), 5 Ti (4 at 2.89 and 1 at 2.93 Å) and 2 Sn at 3.32 Å", "Sn3": "5 Sc at 2.86 to 3.14 Å, 4 Ti (2 at 2.90 and 2 at 2.92 Å) and 2 Sn at 3.33 Å", "Sn4": "5 Ti (1 at 2.81, 2 at 2.90 and 2 at 2.94 Å), 4 Sc (1 at 2.86, 1 at 3.04 and 2 at 3.13 Å) and 2 Sn at 3.33 Å"}, "lowest_mixture_of_other_formulas": [{"formula": "Sc3Ti2Sn3", "space_group": "P6_3/mcm", "share_of_atoms": 0.765, "formation_energy_eV_per_atom": -0.643, "structure_is_from": "our own calculations"}, {"formula": "ScTi6Sn4", "space_group": "R-3m", "share_of_atoms": 0.202, "formation_energy_eV_per_atom": -0.456, "structure_is_from": "OQMD"}, {"formula": "Sc2Ti3Sn4", "space_group": "P2_1/c", "share_of_atoms": 0.033, "formation_energy_eV_per_atom": -0.541, "structure_is_by_analogy": true}], "energy_above_that_mixture_meV_per_atom": 6}, "notes_on_the_results": {"notes": ["The relaxed crystal is itself among the listed phases, one built by analogy with a form of Hf₅Ti₅Sn₆."]}, "run_times": {"relaxation_and_ground_state": ["The learned potential PET-MAD, first guess at the structure, which DFT may not use (16 atoms): 10 s on 4 vCPUs (AMD EPYC).", "r²SCAN single point, 2 runs (16 atoms): 33 s (175 k-points, light settings) and 42 s (36 k-points, spin-polarised) on 4 vCPUs (AMD EPYC).", "r²SCAN single point, 20 runs (spin-polarised): from 26 s (16 atoms, 175 k-points, light settings) to 3.0 min (32 atoms, 84 k-points, light settings) on 16 vCPUs (AMD EPYC), summing to 22 min.", "r²SCAN relaxation, 2 runs (spin-polarised): 66 s (16 atoms, 120 k-points, 5 steps) and 2.2 min (32 atoms, 60 k-points, 4 steps) on 16 vCPUs (AMD EPYC).", "r²SCAN single point with band energies (16 atoms, 288 k-points, bands at 124 k-points, spin-polarised): 2.0 min on 16 vCPUs (AMD EPYC).", "r²SCAN single point with density of states (16 atoms, 60 k-points, 480-point k-mesh for the density of states, spin-polarised): 55 s on 16 vCPUs (AMD EPYC).", "r²SCAN+SOC single point with density of states (16 atoms, 60 k-points, 480-point k-mesh for the density of states): 2.3 min on 16 vCPUs (AMD EPYC).", "Together these used 8.2 vCPU-hours."]}}